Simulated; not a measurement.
{"material": "amorphous P₀.₆Si₀.₄O₂.₃ on GaN", "family": "amorphous insulators on GaN and silicon carbide", "design": {"channel": "GaN", "host": "P", "guest": "Si", "share": 0.4, "nitrogen": 0}, "what": "one cell of amorphous P₀.₆Si₀.₄O₂.₃", "formula": "O76P20Si13", "method": "Quenched from the melt with the learned potential PET-MAD, which also gave the vibrations, and relaxed with its cell in r²SCAN (our DFT code). The gap with vibrations is from one snapshot, so its difference from the gap at rest is noisy. A gap is at Γ. It passes over one filled level for every 20 anions, and up to as many empty ones that are spread over fewer than ten atoms. The optical permittivity is from r²SCAN in VASP.", "check_against_measurements": {"summary": "Barriers for holes were compared with 18 photoemission values from three groups, mostly of simple oxides on GaN. A change of insulator within one group's values was 0.63 eV off, against 1.03 eV for predicting no change, but among the metal oxides alone it was hardly better than predicting no change. Barriers for electrons failed the same check (1.6 eV off, no better than no change), and oxynitrides, the interface's own dipole and the other properties are unchecked.", "properties": {"barrier for holes": {"bar": "missed, with an error in a change of 0.63 eV, where 0.5 was allowed and predicting no change gives 1.03", "least_change_taken_as_resolved": "0.65 eV"}}, "failed": {"barrier for electrons": "an error in a change of 1.63 eV, against a bar of 0.50 and 1.60 for predicting no change"}}, "known_limit": "Against 12 measured cases on GaN and SiC, ten of this method's conduction edges were within about 0.8 eV, as often high as low. MgO's was about 3 eV too low, and that of an oxide of Al and Ti 1.5 eV too high. So a change in the barrier for electrons between insulators was no better than predicting none.", "caveats": ["By our own rule, a cell is partly crystallised if its cations' strongest Bragg peak is over half a perfect crystal's. Glassy ones have 0.15 to 0.4 of it, and some lie between.", "The hybrid's gaps of these glasses can miss those of real films by about 2 eV either way. Silica's is 9.9 eV against a measured 8.9 (Afanas'ev and Stesmans, 2000), and MgO's barriers on GaN are 2.3 eV for holes and 0.1 for electrons, against a measured 1.2 and 2.8 (Supardan and colleagues, 2019)."], "quench_ps": 13.8, "partly_crystallised": false, "density_g_cm3": 1.973, "optical_permittivity_zz": 1.984, "gap_ev": {"r2scan": 5.356, "hse06": 6.48, "dielectric_dependent_pbe0": 9.988, "dielectric_dependent_pbe0_with_vibrations": 9.437}, "cations": {"P": {"anions_around": 4.0, "median_bond_angstrom": 1.549}, "Si": {"anions_around": 4.308, "median_bond_angstrom": 1.64}}, "largest_force_left_ev_angstrom": 0.022, "structure_from_learned_potential": {"lattice_angstrom": [[12.339, 0.0, 0.0], [0.0, 12.339, 0.0], [0.0, 0.0, 12.339]], "sites_fractional": [["O", 0.1981, 0.879, 0.3805], ["O", 0.347, 0.6712, 0.0739], ["O", 0.7891, 0.7497, 0.6725], ["O", 0.8796, 0.8393, 0.9008], ["O", 0.5846, 0.619, 0.5775], ["O", 0.0486, 0.0174, 0.423], ["O", 0.9956, 0.0228, 0.6461], ["O", 0.8476, 0.9931, 0.7816], ["Si", 0.3553, 0.529, 0.8248], ["O", 0.9157, 0.6754, 0.3396], ["P", 0.7877, 0.2674, 0.5862], ["O", 0.7379, 0.6403, 0.4495], ["O", 0.6332, 0.1339, 0.2929], ["Si", 0.7851, 0.6427, 0.3262], ["Si", 0.388, 0.1653, 0.9437], ["O", 0.7302, 0.7451, 0.2648], ["P", 0.1655, 0.4064, 0.8629], ["O", 0.0541, 0.8032, 0.2536], ["O", 0.7494, 0.9883, 0.9568], ["O", 0.4343, 0.5793, 0.7379], ["P", 0.085, 0.942, 0.6866], ["P", 0.3093, 0.6519, 0.3416], ["P", 0.6806, 0.779, 0.7092], ["O", 0.0608, 0.2098, 0.0681], ["O", 0.0483, 0.1121, 0.888], ["O", 0.3905, 0.4336, 0.1155], ["P", 0.9674, 0.7892, 0.3389], ["O", 0.1873, 0.9827, 0.9784], ["O", 0.3356, 0.7635, 0.2841], ["O", 0.3313, 0.6308, 0.4549], ["P", 0.0465, 0.5681, 0.9729], ["O", 0.6845, 0.2091, 0.5334], ["O", 0.6929, 0.8582, 0.8196], ["O", 0.7884, 0.9878, 0.5753], ["O", 0.5713, 0.376, 0.0371], ["O", 0.2778, 0.1394, 0.8798], ["P", 0.2628, 0.6693, 0.9923], ["O", 0.875, 0.7553, 0.0904], ["O", 0.6127, 0.4886, 0.4218], ["P", 0.1044, 0.9189, 0.454], ["O", 0.4318, 0.4787, 0.9222], ["O", 0.1481, 0.9141, 0.5752], ["O", 0.5605, 0.0434, 0.126], ["Si", 0.5611, 0.5656, 0.7005], ["P", 0.4398, 0.0823, 0.1668], ["P", 0.9867, 0.1561, 0.9943], ["P", 0.9402, 0.7768, 0.9952], ["O", 0.8514, 0.1749, 0.6492], ["O", 0.6502, 0.5058, 0.7871], ["O", 0.2609, 0.4496, 0.7822], ["Si", 0.17, 0.0684, 0.8721], ["O", 0.0214, 0.8122, 0.4518], ["P", 0.6643, 0.0683, 0.1954], ["Si", 0.745, 0.8648, 0.3119], ["O", 0.4424, 0.3671, 0.3044], ["O", 0.5894, 0.292, 0.8151], ["O", 0.1063, 0.3186, 0.8099], ["O", 0.2219, 0.7915, 0.9586], ["O", 0.513, 0.215, 0.4289], ["O", 0.9759, 0.5142, 0.0489], ["O", 0.7098, 0.9557, 0.2238], ["O", 0.9176, 0.0557, 0.0348], ["Si", 0.1993, 0.7963, 0.2715], ["P", 0.7901, 0.9206, 0.8634], ["O", 0.0485, 0.8479, 0.7471], ["O", 0.5466, 0.4333, 0.6463], ["O", 0.4951, 0.1279, 0.8779], ["O", 0.7444, 0.3373, 0.681], ["O", 0.6587, 0.1015, 0.7566], ["O", 0.8781, 0.8758, 0.3253], ["O", 0.0825, 0.5208, 0.8629], ["P", 0.5621, 0.1674, 0.5363], ["Si", 0.6321, 0.3865, 0.7319], ["O", 0.748, 0.1256, 0.1264], ["O", 0.6214, 0.8624, 0.63], ["O", 0.1705, 0.0122, 0.7516], ["O", 0.6801, 0.174, 0.9464], ["O", 0.1526, 0.6187, 0.0329], ["O", 0.6862, 0.8872, 0.4241], ["O", 0.3818, 0.0942, 0.056], ["Si", 0.6463, 0.4623, 0.296], ["O", 0.6436, 0.3331, 0.2821], ["O", 0.4631, 0.2006, 0.2059], ["P", 0.4335, 0.4652, 0.2299], ["O", 0.3901, 0.0088, 0.2436], ["Si", 0.8662, 0.0466, 0.6603], ["O", 0.1842, 0.6635, 0.3051], ["O", 0.2054, 0.8643, 0.1474], ["O", 0.289, 0.6322, 0.8775], ["O", 0.5472, 0.6802, 0.384], ["O", 0.598, 0.6989, 0.7514], ["Si", 0.7927, 0.1162, 0.9981], ["P", 0.6111, 0.1702, 0.8414], ["Si", 0.6692, 0.9461, 0.5397], ["P", 0.6103, 0.6126, 0.4581], ["O", 0.3508, 0.5504, 0.2664], ["P", 0.164, 0.8743, 0.0317], ["O", 0.2087, 0.409, 0.9746], ["O", 0.9937, 0.684, 0.9295], ["O", 0.85, 0.3221, 0.5032], ["O", 0.5817, 0.0421, 0.5168], ["O", 0.3939, 0.2911, 0.974], ["O", 0.0395, 0.8572, 0.0245], ["P", 0.4582, 0.3936, 0.0096], ["O", 0.4962, 0.1939, 0.6296], ["O", 0.5481, 0.5146, 0.2191], ["Si", 0.5401, 0.2528, 0.3047], ["O", 0.8783, 0.2123, 0.9494], ["O", 0.7568, 0.5287, 0.2685]]}, "structure_after_r2scan": {"lattice_angstrom": [[12.138, -0.002, -0.222], [-0.002, 12.371, 0.227], [-0.222, 0.227, 12.341]], "sites_fractional": [["O", 0.2059, 0.8713, 0.3868], ["O", 0.3562, 0.6594, 0.073], ["O", 0.7929, 0.7606, 0.6836], ["O", 0.8768, 0.8375, 0.9048], ["O", 0.5919, 0.6231, 0.5807], ["O", 0.0589, 0.0153, 0.4177], ["O", 0.9975, 0.0156, 0.6424], ["O", 0.8516, 0.9949, 0.7843], ["Si", 0.3536, 0.5322, 0.8205], ["O", 0.9132, 0.6803, 0.3398], ["P", 0.7894, 0.2704, 0.5891], ["O", 0.7385, 0.6438, 0.4505], ["O", 0.6402, 0.1462, 0.2882], ["Si", 0.7796, 0.65, 0.3262], ["Si", 0.3865, 0.164, 0.9437], ["O", 0.7225, 0.7553, 0.2658], ["P", 0.161, 0.4115, 0.8537], ["O", 0.0515, 0.8116, 0.2572], ["O", 0.7558, 0.9915, 0.9591], ["O", 0.4343, 0.5854, 0.7364], ["P", 0.088, 0.9328, 0.6861], ["P", 0.2999, 0.635, 0.3419], ["P", 0.6809, 0.7836, 0.7148], ["O", 0.0841, 0.2062, 0.0496], ["O", 0.0472, 0.1065, 0.877], ["O", 0.3806, 0.4319, 0.1083], ["P", 0.9659, 0.7936, 0.3419], ["O", 0.1872, 0.9778, 0.9798], ["O", 0.3325, 0.7482, 0.2888], ["O", 0.3313, 0.6006, 0.452], ["P", 0.0463, 0.562, 0.969], ["O", 0.6883, 0.2098, 0.5303], ["O", 0.6885, 0.8656, 0.8213], ["O", 0.7856, 0.9912, 0.5781], ["O", 0.5673, 0.3724, 0.0487], ["O", 0.2768, 0.1369, 0.874], ["P", 0.2678, 0.6646, 0.9913], ["O", 0.8763, 0.7446, 0.0937], ["O", 0.6073, 0.4951, 0.4249], ["P", 0.1118, 0.9153, 0.455], ["O", 0.4335, 0.4754, 0.9174], ["O", 0.1544, 0.9091, 0.5783], ["O", 0.5676, 0.0645, 0.1175], ["Si", 0.5624, 0.5677, 0.7018], ["P", 0.4449, 0.082, 0.1655], ["P", 0.9978, 0.1553, 0.985], ["P", 0.9382, 0.7678, 0.9977], ["O", 0.8574, 0.1757, 0.6508], ["O", 0.6558, 0.5031, 0.7861], ["O", 0.2553, 0.4577, 0.7731], ["Si", 0.1706, 0.0617, 0.869], ["O", 0.0249, 0.8108, 0.4551], ["P", 0.6715, 0.0815, 0.1939], ["Si", 0.7392, 0.8717, 0.3156], ["O", 0.4327, 0.3633, 0.2995], ["O", 0.5856, 0.2935, 0.8172], ["O", 0.0988, 0.3248, 0.8028], ["O", 0.2296, 0.7897, 0.9629], ["O", 0.5114, 0.2144, 0.4242], ["O", 0.9823, 0.4994, 0.0448], ["O", 0.7073, 0.9655, 0.2266], ["O", 0.9304, 0.0581, 0.037], ["Si", 0.1976, 0.7921, 0.2777], ["P", 0.7901, 0.9246, 0.8662], ["O", 0.0509, 0.8368, 0.7451], ["O", 0.5402, 0.4384, 0.6477], ["O", 0.4956, 0.128, 0.8832], ["O", 0.74, 0.331, 0.6836], ["O", 0.6589, 0.1049, 0.7639], ["O", 0.8752, 0.8805, 0.3306], ["O", 0.0772, 0.5243, 0.8561], ["P", 0.5632, 0.1709, 0.5346], ["Si", 0.6304, 0.3864, 0.7314], ["O", 0.7641, 0.1302, 0.1292], ["O", 0.6166, 0.8627, 0.63], ["O", 0.1742, 0.0012, 0.7536], ["O", 0.6845, 0.1773, 0.9508], ["O", 0.155, 0.6149, 0.0282], ["O", 0.6816, 0.8922, 0.4262], ["O", 0.377, 0.0918, 0.0568], ["Si", 0.6363, 0.4711, 0.2992], ["O", 0.6378, 0.3429, 0.2862], ["O", 0.4555, 0.1994, 0.2065], ["P", 0.4192, 0.4628, 0.2248], ["O", 0.4119, 0.9972, 0.2414], ["Si", 0.8692, 0.0467, 0.6613], ["O", 0.1724, 0.6594, 0.3117], ["O", 0.2087, 0.8576, 0.1512], ["O", 0.29, 0.6337, 0.8754], ["O", 0.542, 0.6883, 0.3872], ["O", 0.6017, 0.6989, 0.756], ["Si", 0.802, 0.1184, 0.0001], ["P", 0.6114, 0.1722, 0.8459], ["Si", 0.6652, 0.9483, 0.5403], ["P", 0.609, 0.6177, 0.4602], ["O", 0.3278, 0.5389, 0.2584], ["P", 0.1675, 0.8676, 0.0338], ["O", 0.211, 0.4115, 0.9648], ["O", 0.9852, 0.6769, 0.93], ["O", 0.8509, 0.3337, 0.5113], ["O", 0.5767, 0.0455, 0.52], ["O", 0.391, 0.2887, 0.9725], ["O", 0.0426, 0.8445, 0.0243], ["P", 0.4539, 0.3907, 0.0107], ["O", 0.5007, 0.2022, 0.6261], ["O", 0.5317, 0.5213, 0.2213], ["Si", 0.536, 0.2567, 0.3012], ["O", 0.8858, 0.2134, 0.9438], ["O", 0.7461, 0.5394, 0.2687]]}, "run_times": ["r²SCAN and HSE06 on the channel's crystal in our DFT code (4 atoms): 11 s on 16 vCPUs (Intel Xeon).", "melt, quench and vibrations of the glass with PET-MAD, 6 runs (109 atoms): 1,825 to 2,871 s each on 4 vCPUs (AMD EPYC).", "r²SCAN relaxation of the glass in our DFT code, 5 runs (109 atoms): 256 to 738 s each on 16 vCPUs (Intel Xeon).", "levels of the glass in our DFT code, once with HSE06 and twice with dielectric-dependent PBE0, 5 runs (109 atoms): 315 to 502 s each on 16 vCPUs (Intel Xeon).", "r²SCAN relaxation of the glass in our DFT code, with no result: 1,311 s on 16 vCPUs (Intel Xeon).", "melt and quench of the insulator on the channel with PET-MAD, 10 runs (299 atoms): 654 to 2,004 s each on 16 vCPUs (AMD EPYC, Intel Xeon).", "r²SCAN relaxation of the stack in our DFT code, 10 runs (389 atoms): 592 to 1,245 s each on 16 vCPUs (Intel Xeon)."]}